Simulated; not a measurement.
{"formula": "ScNi2In", "space_group": "P6_3/mmc", "property": "orbital make-up of the electronic states", "method": {"name": "r²SCAN, with Löwdin's projections of the states", "program": "our DFT code", "known_error": "In our tests on 61 crystals, our DFT code and VASP agreed within 0.05 eV on a centre and 1 point on a share nine times in ten, but another choice of orbitals often changes a share by 10 to 60% of itself, and typically moves a centre by 0.1 eV, or by 0.3 for an early metal's d and 0.7 for a metal's p."}, "notes": ["Our DFT code projects the states on free atoms' orbitals, made orthogonal by Löwdin's method, and our own script averages over energy, so counts and shares are approximate.", "A shell's centre is the mean energy of the middle 80% of its filled states, over all its element's atoms, and its marks are the means around their 10% and 90% points. Its count includes its share of the bonds, so a formally empty shell has one too.", "Energies are from the Fermi level, and states are counted down to −12 eV, or −17 for Sc 3d, In 5s and In 5p. A shell may have gaps between its marks, so its centre is a mean and needn't be a level. Weight in a distant band can pull a mark far out, and the centre too.", "Densities of states are of both spins, and are converged to about 5%, except beside narrow peaks and in dips. Those at the Fermi level are averaged over about 0.1 eV, so beside a steep edge they take in its tail.", "The rest of the states lies in shells that aren't named, such as most elements' outer s, or in no orbital, as between the atoms. Most metals' empty p shells aren't projected on, so their neighbours' counts and shares take in part of that weight.", "The d shell of Sc is wide enough to take in part of the neighbours' states, so its weight in the filled states and at the Fermi level can be too high.", "These states are calculated without spin–orbit coupling, which would split In 5p."], "caution": "The crystal's structure or ground state is in some doubt; see the notes after the results.", "values": {"filled_shells": {"Sc 3d": {"electrons_per_atom": 1.9, "centre_eV": -2.04, "lower_mark_eV": -4.9, "upper_mark_eV": -0.3}, "Ni 3d": {"electrons_per_atom": 8.9, "centre_eV": -1.73, "lower_mark_eV": -2.8, "upper_mark_eV": -0.8}, "In 5s": {"electrons_per_atom": 1.3, "centre_eV": -6.32, "lower_mark_eV": -8.0, "upper_mark_eV": -2.4}, "In 5p": {"electrons_per_atom": 2.5, "centre_eV": -3.02, "lower_mark_eV": -5.5, "upper_mark_eV": -0.6}}, "states_at_the_fermi_level_per_eV_per_atom": 0.77, "mean_states_per_eV_per_atom_in_ranges_from_the_fermi_level": {"−1.5 to 0 eV": 1.39, "−0.3 to 0 eV": 0.65, "0 to 0.3 eV": 0.73, "0 to 1.5 eV": 0.53}, "shares_at_the_fermi_level_percent": {"Ni 3d": 39, "Sc 3d": 25, "In 5p": 22, "In 5s": 1, "the rest": 13}, "states_at_the_fermi_level_per_eV_per_atom_of_its_element": {"Sc 3d": 0.78, "Ni 3d": 0.6, "In 5s": 0.041, "In 5p": 0.67}}, "structure": {"cell": {"a": 4.306, "c": 7.882}, "sites": [["Sc", "2c", "1/3", "2/3", 0.25], ["Ni", "4f", "1/3", "2/3", 0.5911], ["In", "2a", 0, 0, 0]], "relaxed_in": "r²SCAN", "starting_structure": "a calculated one from the Open Quantum Materials Database"}, "ground_state": {"method": "r²SCAN", "program": "our DFT code", "energy_above_hull_meV_per_atom": 58, "magnetic_order": "none"}, "notes_on_the_results": {"notes": ["Within 1.5 eV of the Fermi level the density of states, per eV and atom and averaged over about 0.1 eV, is highest (2.71) at −0.80 eV. It stays above half of that from −2.53 to −0.68 eV, which reaches beyond those 1.5 eV. Within 1.5 eV of the Fermi level it is lowest (0.34) at +0.65 eV.", "The remaining notes are on the crystal's structure and ground state.", "Another structure of this formula, one from the Materials Project in space group Fm-3m, lies 51 meV per atom below the crystal."]}, "run_times": {"this_property": ["Our DFT code, r²SCAN single point with density of states (8 atoms, 500 k-points, 2,916-point k-mesh for the density of states): 24 s on 4 vCPUs (AMD EPYC)."]}}